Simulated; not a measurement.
{"formula": "SrCdMn2F8", "space_group": "Cmmm", "property": "effective masses", "method": {"name": "r²SCAN+U without spin–orbit coupling or phonons, as the bare bands' conductivity masses, averaged over each edge's carriers at 300 K", "program": "The DFT code and BoltzTraP2 26.3.1"}, "notes": ["A carrier's mass is the harmonic mean over directions.", "The distance to the next band is the least at one k-point, among the states within 0.1 eV of the edge.", "The moments are held in their order, which a real crystal may have lost at 300 K. Another order, even of nearly the same energy, can halve or double a heavy mass.", "Values are capped at 50 mₑ. A heavier mass is only rough, and the interpolation's noise can make it far too light.", "These masses can depend strongly on the U, and with the same U two codes differed by a quarter in one of our tests. Real carriers in such a crystal may hop as small polarons, which are left out.", "The remaining notes are on the crystal's structure and ground state.", "In our tests on five chlorides and bromides, the gap in r²SCAN with a U was up to 1.5 eV too narrow. We have tested no fluoride, whose gap may be several eV too narrow.", "r²SCAN+U can choose the wrong magnetic order, or give one to a crystal that really has none."], "caution": "Some of these results are doubtful; see the notes after them.", "values": {"electron_mass_mₑ": 0.57, "electron_masses_by_direction_mₑ": {"along a": 0.57, "along c": 0.57, "along b": 0.58}, "electron_density_of_states_mass_mₑ": 0.56, "effective_density_of_conduction_states_at_300_K_per_cm3": 1.1e+19, "distance_to_the_next_conduction_band_of_its_spin_eV": 1.98, "hole_mass_mₑ": 4.2, "hole_masses_by_direction_mₑ": {"along a": 1.4, "along b": "over 50", "along c": "over 50"}, "hole_density_of_states_mass_mₑ": 9.8, "effective_density_of_valence_states_at_300_K_per_cm3": 7.7e+20, "distance_to_the_next_valence_band_of_its_spin_eV": 0.1}, "structure": {"cell": {"a": 7.18, "b": 7.278, "c": 6.954}, "sites": [["Sr", "2a", 0, 0, 0], ["Cd", "2d", 0, 0, 0.5], ["Mn", "4l", 0, 0.5, 0.257], ["F", "4i", 0, 0.3263, 0], ["F", "4j", 0, 0.3113, 0.5], ["F", "8o", 0.2107, 0, 0.2657]], "relaxed_in": "r²SCAN+U (U = 1.7 eV on Mn)", "starting_structure": "a calculated one from the Alexandria database"}, "ground_state": {"method": "r²SCAN+U", "program": "dft", "energy_above_hull_meV_per_atom": 65, "magnetic_order": "antiferromagnetic"}, "notes_on_the_results": {"notes": ["Holes: 1.41 mₑ along a, 120 along b and 530 along c, with a harmonic mean of 4.18. Their density-of-states mass, with all bands and valleys, is 9.84 mₑ. At the edge's own wavevector, the next band of its spin lies 0.18 eV lower. Among the states within 0.1 eV of the edge, that vertical distance falls to about 0.10 eV.", "The magnetic cell is twice as large as the crystal's primitive cell. That folds the bands, so the next band can be the same one, brought from another wavevector."], "on_the_method": {"known_error": "We have no test on magnets or on bands as narrow as its holes', whose masses depend strongly on the functional and the U, and whose real carriers often hop as small polarons."}}, "run_times": {"this_property": ["r²SCAN+U single point with band energies, 5 runs (24 atoms, 128 k-points, spin-polarised): from 32 s (bands at 32 k-points) to 2.9 min (bands at 320 k-points) on 16 vCPUs (Intel Xeon), summing to 6.7 min.", "BoltzTraP2, band interpolation and Boltzmann transport (24 atoms, 8 bands, 226 irreducible k-points): 5 s on 4 vCPUs (AMD EPYC).", "Together these used 1.8 vCPU-hours."]}}